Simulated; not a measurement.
{"formula": "ScCoIn", "space_group": "Cmcm", "property": "relaxed structure and formation energy", "method": {"name": "r²SCAN", "program": "dft", "known_error": "On magnetic metals in our tests, it missed measured formation enthalpies by 0.08 eV per atom and volumes by 2% on average. Its competing phases and elements may have used any of our builds. Put on one zero, their energies agreed within 0.13 meV per atom in nine of ten, but about one magnetic run in fifty ended in another state."}, "notes": ["A learned potential took the relaxation's first steps, and DFT finished it. No distortion of lower symmetry was looked for, except any that an order of spins or orbitals brings, so the crystal may be unstable against one.", "The hull is built from a list of measured and predicted phases of these elements, in the same method. Most of those were relaxed by a learned potential and then loosely by DFT, which in a few left the potential's cell as it was.", "In our tests the cohesive energies of 22 transition metals missed by 0.4 eV per atom on average, and a compound carries its elements' errors in proportion.", "The states at the Fermi level are averaged over about 0.1 eV.", "The formation energy is relative to hcp Sc (ferromagnetic in r²SCAN, unlike the real metal; the moments lower that metal by about 40 meV per Sc atom), ferromagnetic fcc Co (lower in r²SCAN than its usual form) and tetragonal In.", "Our list of phases has no other structure of this formula, so none was compared.", "r²SCAN puts the magnetic metals Cr, Fe and Co too low in energy beside many of their compounds, so one that has been made can seem unstable, most of all where that element is among its competing phases. In our tests, the formation energies of CoSb, Co₂P, Zr₂Co, HfCo₂, FeGe, FeSi and Cr₃Si lay about 0.1 to 0.2 eV per atom above measured ones, but those of Pt's alloys with Cr or Fe (CrPt₃, FePt, FePt₃ and Fe₃Pt) lay about as far below.", "r²SCAN can give a metal moments that are too large, or that the real one lacks, and can choose the wrong order."], "structure": {"cell": {"a": 4.412, "b": 10.916, "c": 4.471}, "sites": [["Sc", "4c", 0, 0.1119, 0.25], ["Co", "4c", 0, 0.7582, 0.25], ["In", "4c", 0, 0.3946, 0.25]], "relaxed_in": "r²SCAN", "before_relaxation": {"source": "a calculated one from the Alexandria database", "space_group": "Cmcm", "cell": {"a": 4.242, "b": 11.607, "c": 4.33}, "sites": [["Sc", "4c", 0, 0.1144, 0.25], ["Co", "4c", 0, 0.7564, 0.25], ["In", "4c", 0, 0.394, 0.25]]}}, "values": {"formation_energy_eV_per_atom": -0.343, "energy_above_hull_meV_per_atom": 35, "cohesive_energy_eV_per_atom": 4.06, "band_gap_eV": 0.0, "states_at_fermi_level_per_eV_per_atom": 0.33, "unenhanced_sommerfeld_coefficient_mJ_per_K2_per_mol_of_atoms": 0.78, "density_g_per_cm3": 6.75, "volume_Å3_per_atom": 17.94, "magnetic_order": "ferromagnetic", "kind_of_order_is_decided_in_this_method": true, "net_moment_μB_per_formula_unit": 1.19, "dimensions_of_bonding": 3, "is_polar": false, "nearest_neighbours_Å": {"Sc–Co": 2.65, "Co–In": 2.66}, "neighbours": {"Sc": "4 Co (2 at 2.65 and 2 at 2.72 Å), 7 In (1 at 3.09, 4 at 3.14 and 2 at 3.24 Å) and 2 Sc at 3.31 Å", "Co": "4 Sc (2 at 2.65 and 2 at 2.72 Å) and 4 In (2 at 2.66 and 2 at 2.79 Å)", "In": "4 Co (2 at 2.66 and 2 at 2.79 Å), 7 Sc (1 at 3.09, 4 at 3.14 and 2 at 3.24 Å) and 2 In at 3.21 Å"}, "shortest_distances_of_other_pairs_Å": {"Co–Co": 3.15}, "lowest_mixture_of_other_formulas": [{"formula": "Sc11Co4In9", "space_group": "Cmmm", "share_of_atoms": 0.421, "formation_energy_eV_per_atom": -0.494, "structure_is_from": "Alexandria"}, {"formula": "Sc4Co2In5", "space_group": "P2/m", "share_of_atoms": 0.386, "formation_energy_eV_per_atom": -0.44, "structure_is_from": "OQMD"}, {"formula": "Co", "share_of_atoms": 0.193}], "energy_above_that_mixture_meV_per_atom": 35}, "run_times": {"relaxation_and_ground_state": ["The learned potential PET-OMat, first guess at the structure, which DFT may not use (6 atoms): 5 s on 4 vCPUs (AMD EPYC).", "r²SCAN single point, 9 runs (6 atoms): from 9 s (120 k-points, spin-polarised) to 35 s (864 k-points, spin-polarised) on 4 vCPUs (Intel Xeon), summing to 3.0 min.", "r²SCAN single point, 11 runs (spin-polarised): from 14 s (12 atoms, 240 k-points, light settings) to 64 s (24 atoms, 216 k-points) on 16 vCPUs, summing to 4.4 min.", "r²SCAN relaxation, 4 runs (spin-polarised): from 18 s (6 atoms, 420 k-points, 6 steps) to 83 s (24 atoms, 216 k-points, 5 steps) on 16 vCPUs (Intel Xeon), summing to 3.2 min.", "r²SCAN single point with band energies (6 atoms, 864 k-points, bands at 351 k-points, spin-polarised): 16 s on 16 vCPUs (Intel Xeon).", "Together these used 2.3 vCPU-hours."]}}